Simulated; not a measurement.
{"formula": "CaFeIrSi2", "space_group": "I-4m2", "property": "magnetic ordering temperature, exchange couplings and magnons", "method": {"name": "r²SCAN linear response, with a classical Monte Carlo", "program": "The DFT code and UppASD 6.0.2"}, "notes": ["The spins are turned slightly, with all the electrons free to relax, and the energy is mapped on E = −Σ J e·e over pairs of unit vectors, so a positive J favours parallel spins.", "The model leaves out anisotropy, which can hold a collinear order against a small gain.", "The Curie–Weiss temperature is much rougher than an ordering temperature, and can have the wrong sign where couplings compete.", "A coupling's neighbours are the number of such pairs that an atom of its first site has, on average.", "The values leave out spin–orbit coupling.", "The remaining notes are on the crystal's structure and ground state.", "r²SCAN puts the magnetic metals Cr, Fe and Co too low in energy beside many of their compounds, so one that has been made can seem unstable, most of all where that element is among its competing phases.", "r²SCAN can give a metal moments that are too large, or that the real one lacks, and can choose the wrong order."], "caution": "Some of these results are doubtful; see the notes after them.", "structure": {"cell": {"a": 4.008, "c": 10.112}, "sites": [["Ca", "2a", 0, 0, 0], ["Fe", "2c", 0, 0.5, 0.25], ["Ir", "2d", 0, 0.5, 0.75], ["Si", "4e", 0, 0, 0.375]], "relaxed_in": "r²SCAN", "starting_structure": "a calculated one, made by putting other elements into a structure from the Materials Project or the Crystallography Open Database and relaxing it with the learned potential PET-OMat"}, "values": {"neel_temperature_K": null, "mean_field_temperature_K": null, "curie_weiss_temperature_K": -424, "model_keeps_the_order": false, "magnon_bandwidth_meV": null, "mean_spins_with_what_they_induce_μB": {"Fe": 1.94}, "chief_couplings": [{"pair": "Fe–Fe", "distance_Å": 4.01, "neighbours": 2, "spins": "opposed", "J_meV": -20.0}, {"pair": "Fe–Fe", "distance_Å": 4.01, "neighbours": 2, "spins": "parallel", "J_meV": -0.9}, {"pair": "Fe–Fe", "distance_Å": 5.67, "neighbours": 4, "spins": "opposed", "J_meV": -23.3}, {"pair": "Fe–Fe", "distance_Å": 5.8, "neighbours": 4, "spins": "parallel", "J_meV": 0.9}, {"pair": "Fe–Fe", "distance_Å": 5.8, "neighbours": 4, "spins": "opposed", "J_meV": -0.3}, {"pair": "Fe–Fe", "distance_Å": 8.02, "neighbours": 2, "spins": "parallel", "J_meV": -2.9}, {"pair": "Fe–Fe", "distance_Å": 8.02, "neighbours": 2, "spins": "parallel", "J_meV": -0.9}, {"pair": "Fe–Fe", "distance_Å": 8.11, "neighbours": 16, "spins": "half opposed", "J_meV": {"from": -1.3, "to": 2.4}}, {"pair": "Fe–Fe", "distance_Å": 8.96, "neighbours": 8, "spins": "half opposed", "J_meV": 2.3}]}, "ground_state": {"method": "r²SCAN", "program": "dft", "energy_above_hull_meV_per_atom": 23, "magnetic_order": "antiferromagnetic"}, "notes_on_the_results": {"notes": ["In this calculation it is a metal.", "All of one atom's couplings add up to: Fe +143 meV. In such a sum each counts as positive where it favours this order. The model fades them out between 12 and 24 Å, and each sum is of the faded ones, though the chief couplings are given whole. Pairs that the crystal's symmetry relates have different couplings in this order, which no Heisenberg model on a rigid lattice would give. One cause may be that the order strains the cell, so that the pairs' lengths differ from those listed by up to 0.04 Å. The couplings are therefore averaged for all but the magnons, and then add up to: Fe +86.8 meV. In the model, parallel spins lie 98 meV per spin above this order, with the structure held.", "Cooled in UppASD, the model ends in a spiral or canted state, 0.47 meV per spin below this order. That gain is 1.1% of the cooled state's energy. In that state the Fe–Fe pairs at 8.11 Å that are opposed in this order have a mean cosine of 0.00, and the Fe–Fe pairs at 8.11 Å that are parallel in this order have a mean cosine of 0.00.", "In a classical Monte Carlo (UppASD) the cooled state orders at 156 K, against 339 K in mean field. Since that state isn't the collinear order that was calculated, neither of its temperatures is given as a value. In one direction its order has next to no stiffness, since its layers or chains are hardly coupled or since couplings cancel, and a lone layer or chain of such spins never quite orders. So the Monte Carlo's figure is only an estimate: the temperature at which the order spreads across the finite sample that was simulated, or across one of its layers. Whether and where the real crystal orders would depend on its anisotropy and on quantum fluctuations, which are left out.", "The response is on a k-mesh of 675 points, with a smearing of 0.1 eV.", "A metal's distant couplings converge slowly. In our test on 142 metals of up to 16 atoms, by the force theorem, a k-mesh 1.5 times as fine, with the couplings faded out by 36 Å, changed the mean-field temperature by a median 1%. It changed those stiffnesses and magnon speeds that we would give as values by a median 3%, and one in ten by over 14%, and it reversed the order's stability against small turns in 9 of the metals.", "The remaining notes are on the crystal's structure and ground state.", "In its magnetic order, a distortion strains the crystal by up to 0.6% and shifts atoms by up to 0.02 Å, which is averaged out in the structure that is given."]}, "run_times": {"this_property": ["r²SCAN single point (10 atoms, 120 k-points, spin-polarised, light settings): 20 s on 4 vCPUs (AMD EPYC).", "r²SCAN single point with exchange couplings (10 atoms, 675 k-points, spin-polarised): 7.8 min on 16 vCPUs (Intel Xeon).", "UppASD, classical Heisenberg Monte Carlo temperature scan with the model's ground state and spin waves (2 spins and 738 couplings per cell, supercells of some thousands of spins): 4.6 min on 2 vCPUs (AMD EPYC).", "Together these used 2.3 vCPU-hours."]}}